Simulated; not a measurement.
{"property": "capture of carriers at a defect's level", "host": "Hf₀.₅Zr₀.₅O₂ in hafnia's polar orthorhombic form, with Hf and Zr in alternate (001) planes", "formula": "HfZrO4", "space_group": "Pc", "defect": "an interstitial O next to an interstitial O", "symbol": "O_i–O_i", "level": "(-1/-2)", "method": "Every value is calculated by DFT, and not measured, in our plane-wave PAW DFT code. Each is under its method's name: the screened hybrid HSE06; DD-r²SCAN, which is r²SCAN with a share of 1/ε∞ = 0.205 of unscreened exact exchange; the middle-range hybrid HISS; or plain r²SCAN, whose gap is too narrow. The cell has 144 sites, on r²SCAN's lattice, with one mean-value k-point and smooth cutoffs centred on 510 eV (HSE06 and HISS) and 540 eV (DD-r²SCAN and r²SCAN). Each charge's start came from a search of many sites, shapes and spins in r²SCAN and HSE06, on an earlier build. HSE06 relaxed those starts. To find two states that a downhill path joins, one charge's structure is then given the other charge and relaxed. Each method relaxed both states at those spins, and followed each along the line through the minima, with closed shells kept unpolarised. Lower electronic states were searched for at both minima's structures, and not at the other points. The points take a looser SCF tolerance than the default, which moved a test's energy by under 0.2 meV. Where the carrier leaves its orbital on the defect, the difference of the two curves is extended as a straight line. Levels have Kumagai and Oba's correction (Phys. Rev. B 89, 195205), and count from that method's own band edges. The ions beyond the cell are added, as a second vibration that a point charge displaces, to the relaxation energies, Huang–Rhys factors, light, barriers and cross-sections. Cross-sections follow Alkauskas, Yan and Van de Walle (Phys. Rev. B 90, 075202), on each method's anharmonic curves. All take HSE06's electron–phonon coupling with the bands within 26 meV of the edge, uncorrected for the cell's charge, and a point charge's Sommerfeld factor at HSE06's harmonic mean mass. That analysis is by our own code. There is no spin–orbit coupling, dispersion term, vibrational entropy or narrowing of the gap by vibrations.", "lab_check": {"result": "This kind missed most of the marks that were set before it was compared with measurements. Only its levels passed. The figures are HSE06's, mostly for Si, Ge and GaN, and no gate oxide or silicon nitride was checked.", "levels": "Passed in HSE06 and DD-r²SCAN, and missed in the other two. 55 of 57 were found, and missed by 0.13 eV on average (10% of the gap), and by up to 0.67. DD-r²SCAN's missed by 0.13, HISS's by 0.18 and r²SCAN's by 0.28. Differences within a host missed by 0.14 eV, which is 90% of their mean size, though those over 0.2 eV had the right sign in 93% of pairs. The only three in oxides (Ga₂O₃ and ZnO) were all about 0.4 eV too shallow (34 to 71% of their depth). HSE06's gaps of GaN and AlN are 8% too narrow, and the other hybrids' 5 to 16% too wide. Oxides' gaps may be further off.", "relaxation_energies": "Missed. 20 were too large by 0.17 eV on average (53% of the measured mean), as an offset and not a factor, and the other hybrids' were larger still. In GaN about 0.07 eV of that comes from how the measured ones are defined. Changes within a host were good to 28%, and those over 0.1 eV had the right sign in 96% of pairs. Ten phonon energies were 37% too low, largely as they leave out the ions beyond the cell.", "light": "Missed. All 16 energies were too low, by 0.45 eV on average (17%; DD-r²SCAN's missed by 12% and HISS's by 11%) and by up to 1.3 in ZnO, though changes over 0.2 eV within a host all had the right sign. Ten widths in GaN were within 11% on average, but their order was unreliable.", "cross_sections": "Missed badly. 30 of 44 got a value. The 16 that release under three times their relaxation energy were off by a median factor of 10, and by up to 10⁵. The other 14 were off by a median factor of about 6,000, and by up to 10¹⁰ or more, nearly all too low, as were all 7 at attractive centres.", "barriers": "Missed. The cross-sections' own had a value for only 11, which missed by 0.02 eV on average, or as much as their size. Of the 16 classical barriers on the curves, 8 were under 0.1 eV, and the rest were 0.12 to 2.3 eV. So a high barrier or a small cross-section here doesn't show that the real capture is slow."}, "known_error": "A random sample, of 69 levels of 25 defects, was repeated in HSE06 in a cell about twice as large, at one k-point. In gaps over 2 eV the levels moved by 0.3% of the gap on average, the relaxation energies by 1.5% of their mean and the barriers by 5% of theirs. In narrower gaps those were 1.3%, 7% and 27%, the last mostly in a few cases. Cross-sections typically moved under twofold, but at worst by over 10⁵ (in Ge). By the later, fuller set of those repeats, about one in nine distances between the minima, and one in seven Huang–Rhys factors, moved by 10% or more. Searching 26 crossings in all coordinates changed their barriers by about 20% of their mean, and lowered 5 by over 0.1 eV. In a small cell, VASP's HSE06 repeated 172 sums of the two relaxation energies to 0.3% of their mean in the wider gaps, and to 0.5% in the narrower. In one more it ended in another electronic state, and was 55% higher. A barrier that rests on an extended curve is rough. Searching 61 defects again, with three times the random moves, found a lower state at 7 of their 183 stable charges (4%).", "definitions": "Q is the mass-weighted distance along the straight line from the higher charge's minimum (x = 0) to the lower's (x = 1). A charge's relaxation energy is its energy at the other's structure above its own minimum. Its phonon energy is from the cell's curvature along Q about that minimum, and its Huang–Rhys factor counts the phonons in its relaxation. A barrier on the curves is the least classical energy at which the two states meet, with the carrier at its band's edge. Tunnelling or a crossing off the line can make a real activation energy far lower, and a repulsive centre's field adds to it. Marcus's is (released − λ)²/4λ, for the mean relaxation energy λ, where the two are within twofold. A capture is inverted if it releases more than the final charge's relaxation energy. Light's energies are vertical ones, between the level and that band's edge. They're given where they lie in the gap and both charges keep the carrier on the defect, and don't show that it glows. A width is at half height, for a Gaussian. It takes one vibration along the line for all those in the cell, and so is narrower than they would give wherever soft and stiff ones both take part. A cross-section is for direct capture by many phonons alone, into one final structure, and is the coefficient over √(3kT/m), with the density-of-states mass. It leaves out capture through excited or hydrogen-like states, other vibrations, Auger capture and light, so a real one can be far larger. The carrier is taken to be in its band, though many oxides trap holes by themselves. A host's atom between the sites, with an empty site beside it, has sometimes just swung aside by about 1 Å, with its bonds whole. A small v is a vacancy.", "notes_with_values_in_HSE06_unless_they_name_another_method": ["In this host HSE06 traps a hole with no defect, about 0.35 eV from its band's edge. So a defect binds one only by as much as its level is deeper than that.", "Some of these results are doubtful; see the notes after them."], "band_gap_eV": {"HSE06": 5.62, "DD-r²SCAN": 6.33, "HISS": 6.49, "r²SCAN": 4.47}, "level_above_valence_band_eV": {"HSE06": 1.69, "DD-r²SCAN": 2.06, "HISS": 2.16, "r²SCAN": 1.04}, "distance_between_the_minima_u½Å": {"HSE06": 3.03, "DD-r²SCAN": 3.01, "HISS": 3.02, "r²SCAN": 2.93}, "longest_move_of_an_atom_Å": {"HSE06": 0.27, "DD-r²SCAN": 0.26, "HISS": 0.27, "r²SCAN": 0.25}, "part_of_each_relaxation_energy_from_ions_beyond_the_cell_eV": 0.29, "states": [{"charge": -1, "net_spin_μB": 1, "structure_in_HSE06": "One O lies between the sites, with 4 O at 2.00 to 2.54 Å, 2 Hf at 2.07 to 2.08 Å and 1 Zr at 2.35 Å. One O lies 0.78 Å from a 3-fold site of O, with 1 O at 1.42 Å, 2 Zr at 2.08 to 2.14 Å and 1 Hf at 2.78 Å. Those two atoms are 4.87 Å apart. Of the host's other atoms, these have drawn together: Zr–O from 3.23 to 2.28 Å. Of the host's other atoms, these have drawn apart: Zr–O from 2.16 to 2.93 Å and Hf–O from 2.14 to 2.92 Å.", "relaxation_is_a_rough_one_from_an_extended_curve_in": "r²SCAN", "relaxation_energy_eV": {"HSE06": 1.34, "DD-r²SCAN": 1.41, "HISS": 1.57, "r²SCAN": 1.07}, "phonon_energy_meV": {"HSE06": 33, "DD-r²SCAN": 34, "HISS": 36, "r²SCAN": 30}, "Huang_Rhys_factor": {"HSE06": 35.0, "DD-r²SCAN": 36.0, "HISS": 39.0, "r²SCAN": 30.0}}, {"charge": -2, "net_spin_μB": 0, "structure_in_HSE06": "One O lies between the sites, with 2 Hf at 2.06 to 2.07 Å, 1 Zr at 2.10 Å and 5 O at 2.31 to 2.64 Å. One O lies between the sites, with 2 Zr at 2.04 to 2.11 Å, 2 Hf at 2.08 to 2.86 Å and 4 O at 2.31 to 2.56 Å. One O lies 0.80 Å from a 3-fold site of O, with 1 O at 1.42 Å, 2 Zr at 2.09 to 2.14 Å and 1 Hf at 2.78 Å. A 3-fold site of O is empty, 1.31 Å from the O, 1.03 Å from the O and 4.14 Å from the O. Of the host's other atoms, these have drawn apart: Zr–O from 2.16 to 2.95 Å.", "relaxation_energy_eV": {"HSE06": 1.78, "DD-r²SCAN": 1.83, "HISS": 1.98, "r²SCAN": 1.52}, "phonon_energy_meV": {"HSE06": 38, "DD-r²SCAN": 38, "HISS": 40, "r²SCAN": 36}, "Huang_Rhys_factor": {"HSE06": 43.0, "DD-r²SCAN": 44.0, "HISS": 46.0, "r²SCAN": 38.0}}], "electron_capture": {"reaction": "O_i–O_i(-1) + e⁻ → O_i–O_i(-2)", "centre": "repulsive", "energy_released_eV": {"HSE06": 3.93, "DD-r²SCAN": 4.27, "HISS": 4.34, "r²SCAN": 3.42}, "Marcus's_barrier_eV": {"HSE06": 0.9, "DD-r²SCAN": 1.09, "HISS": 0.93, "r²SCAN": 0.88}, "emitted_light_eV": {"HSE06": 2.15, "DD-r²SCAN": 2.44, "HISS": 2.36, "r²SCAN": 1.91}, "its_width_at_0_K_eV": {"HSE06": 0.68, "DD-r²SCAN": 0.69, "HISS": 0.73, "r²SCAN": 0.62}, "absorbed_light_that_frees_the_carrier_eV": {"HSE06": 5.27, "DD-r²SCAN": 5.68, "HISS": 5.91}, "doubts_on_the_cross_section": "The coupling along the line is very weak, as it is where symmetry forbids it, so other vibrations, or a band just past the edge, may carry the capture.", "direct_multiphonon_cross_section_at_300_K_cm²": {"HSE06": "under 1e-24", "DD-r²SCAN": "under 1e-24", "HISS": "under 1e-24", "r²SCAN": 4e-24}, "in_HSE06": {"coupling_eV_per_u½Å": 0.0027, "coupling_taken_at": "O_i–O_i(-2)", "Sommerfeld_factor_at_300_K": 0.015}}, "hole_capture": {"reaction": "O_i–O_i(-2) + h⁺ → O_i–O_i(-1)", "centre": "attractive", "energy_released_eV": {"HSE06": 1.69, "DD-r²SCAN": 2.06, "HISS": 2.16, "r²SCAN": 1.04}, "barrier_rests_on_an_extended_curve_in": "HSE06, DD-r²SCAN, HISS and r²SCAN", "barrier_on_the_curves_eV": {"HSE06": 0.04, "HISS": 0.08, "r²SCAN": 0.0}, "Marcus's_barrier_eV": {"HSE06": 0.0, "DD-r²SCAN": 0.03, "HISS": 0.02, "r²SCAN": 0.01}, "emitted_light_eV": {"HSE06": 0.35, "DD-r²SCAN": 0.66, "HISS": 0.59}, "its_width_at_0_K_eV": {"DD-r²SCAN": 0.51}, "absorbed_light_that_frees_the_carrier_eV": {"HSE06": 3.46, "DD-r²SCAN": 3.89, "HISS": 4.13, "r²SCAN": 2.56}, "doubts_on_the_cross_section": "With the coupling at O_i–O_i(-2) instead, HSE06 gives 9.1e-15 cm². A value over 1.7e-14 cm² passes what s-wave scattering allows at 300 K, so it only shows that the capture is very fast.", "direct_multiphonon_cross_section_at_300_K_cm²": {"HSE06": 2e-13, "DD-r²SCAN": 2.8e-14, "HISS": 6e-14, "r²SCAN": 4.4e-13}, "its_range_among_the_hybrids_in_decades": 0.9, "in_HSE06": {"coupling_eV_per_u½Å": 0.029, "coupling_taken_at": "O_i–O_i(-1)", "Sommerfeld_factor_at_300_K": 18.0, "coefficient_at_300_K_cm³_per_s": 1.5e-06, "cross_section_cm²": {"150 K": 3.4e-13, "450 K": 1.5e-13}, "its_activation_energy_near_300_K_eV": -0.02}}, "agreement_between_methods": {"the_level_lies": {"in the gap's lower half": "HSE06, DD-r²SCAN, HISS and r²SCAN"}, "the_lower_barrier_on_the_curves_is": {"the hole's": "HSE06, DD-r²SCAN, HISS and r²SCAN"}, "the_electron's_capture_is": {"inverted": "HSE06, DD-r²SCAN, HISS and r²SCAN"}, "the_hole's_capture_is": {"inverted": "HSE06, DD-r²SCAN and HISS", "not inverted": "r²SCAN"}, "range_of_λ_among_the_hybrids_as_percent_of_its_mean": 13}, "atoms_in_HSE06": {"orbital_that_takes_the_carrier": "By Löwdin's projections at x = 0.5 and one k-point, which can make like atoms differ, it has 40% on O4 (mostly p) and 32% on O1 (mostly p), and 2% on the half of the atoms that is furthest from the defect.", "bonds_and_near_distances_that_change_most_Å_from_-1_to_-2": ["O1–O4 2.00 → 2.31", "O1–Zr3 2.346 → 2.096", "Zr2–O4 2.279 → 2.106", "Hf3–O1 3.141 → 2.982", "O10–Hf2 2.286 → 2.388", "Hf1–O12 2.216 → 2.303", "O11–Hf1 2.210 → 2.296"], "columns": "atom | place at x = 0, in Å from the defect's middle | move to x = 1, in Å | moments at x = 0 and 1, in μB | Bader charges likewise", "nearest_atoms": ["O1 | 1.94 0.48 1.40 | 0.10 0.15 0.20 | 0.39 0.00 | -1.09 -1.32", "O2 | -1.94 -0.48 -1.40 | 0.03 0.01 0.02 | 0.00 0.00 | -0.73 -0.73", "O3 | -2.17 -0.08 -2.73 | 0.00 -0.01 0.01 | 0.00 0.00 | -0.71 -0.71", "O4 | 1.79 -0.38 -0.40 | -0.11 -0.04 -0.03 | 0.47 0.00 | -1.03 -1.33", "Hf1 | 2.68 -1.44 1.20 | -0.05 0.12 -0.01 | 0.00 0.00 | 2.77 2.77", "Hf2 | 0.01 1.26 1.25 | 0.08 -0.03 0.03 | 0.00 0.00 | 2.76 2.75", "Zr1 | -2.97 1.32 -1.33 | 0.01 0.00 0.00 | 0.00 0.00 | 2.72 2.71", "Zr2 | -0.03 -1.44 -1.27 | 0.05 0.02 0.02 | 0.01 0.00 | 2.73 2.73", "Zr3 | 2.30 1.19 3.60 | -0.01 -0.01 0.00 | 0.03 0.00 | 2.73 2.72", "O5 | 3.20 -0.58 3.15 | -0.01 -0.04 0.07 | 0.01 0.00 | -1.34 -1.35", "O6 | -0.68 -0.55 0.68 | -0.01 -0.01 0.06 | 0.00 0.00 | -1.37 -1.37", "O7 | 0.39 0.37 3.26 | -0.04 0.01 0.06 | 0.02 0.00 | -1.34 -1.36", "O8 | 1.22 2.70 2.40 | -0.02 0.07 0.02 | 0.01 0.00 | -1.38 -1.38", "O9 | -3.46 0.28 0.53 | 0.00 0.00 0.00 | 0.00 0.00 | -1.38 -1.38", "O10 | -1.55 2.23 -0.11 | 0.00 0.01 -0.02 | 0.00 0.00 | -1.39 -1.39", "Hf3 | 2.66 3.52 1.08 | 0.00 -0.02 0.01 | 0.00 0.00 | 2.78 2.78", "O11 | 3.94 -2.83 2.36 | -0.02 0.01 -0.02 | 0.00 0.00 | -1.39 -1.39", "O12 | 3.73 -2.83 -0.17 | -0.01 0.02 -0.01 | 0.00 0.00 | -1.40 -1.40", "O13 | 3.31 -0.39 -2.35 | 0.03 0.00 -0.03 | 0.03 0.00 | -1.35 -1.36"]}, "curves_in_HSE06": {"columns": "x | Q in u½Å | the cell's energy in eV above its own minimum, of O_i–O_i(-1) | of O_i–O_i(-2). Brackets mark a point that the curve leaves out, as one charge's electrons are changing their state there or before it, and a dash one that wasn't obtained.", "points": ["-1.38 | -4.18 | 2.573 | (7.035)", "-1.02 | -3.11 | 1.408 | (5.719)", "-0.69 | -2.08 | 0.613 | 4.127", "-0.35 | -1.05 | 0.151 | 2.676", "0.00 | 0.00 | 0.000 | 1.490", "0.25 | 0.76 | 0.074 | 0.845", "0.50 | 1.52 | 0.286 | 0.379", "0.75 | 2.27 | 0.622 | 0.096", "1.00 | 3.03 | 1.053 | 0.000", "1.30 | 3.95 | (1.538) | 0.146", "1.61 | 4.88 | – | 0.611", "1.91 | 5.80 | – | 1.415", "2.22 | 6.73 | – | 2.620"]}, "host_crystal": {"primitive_cell_Å": ["0.0000 5.0511 0.0000", "-0.0077 0.0000 5.0781", "5.2654 0.0000 -0.0080"], "supercell_matrix": [[-2, 1, -1], [1, -2, -1], [-1, -2, 1]], "nearest_image_Å": 12.5, "means_over_directions_in_r²SCAN": {"optical_permittivity": 4.88, "static_permittivity": 23.6, "mean_longitudinal_optical_phonon_meV": 83}, "masses_of_one_band_and_valley_in_HSE06": {"electron": {"density_of_states": 1.8, "harmonic_mean": 1.8}, "hole": {"density_of_states": 2.5, "harmonic_mean": 1.7}}}, "notes_on_the_results": {"notes_with_values_in_HSE06_unless_they_name_another_method": ["In O_i–O_i(-1) the parts have moved apart.", "O_i–O_i(-2) is never the lowest charge (a negative U), by at least 0.07 eV: 0 and -4 are equal at 2.21 eV from the valence band's edge."]}, "run_times": ["HSE06 relaxation and search for lower electronic states in our DFT code, 3 runs (146 atoms): 27 to 40 s each on one H100.", "HSE06 in our DFT code: both charges' relaxations, the points of both curves, and the searches for lower electronic states (146 atoms): 232 s on one H100.", "HSE06 relaxation of the perfect supercell, and band edges in the primitive cell, in our DFT code (144 atoms): 24 s on one H200.", "HSE06 electron–phonon couplings with the band edges in our DFT code (146 atoms): 131 s on one H100.", "DD-r²SCAN in our DFT code: both charges' relaxations, the points of both curves, and the searches for lower electronic states (146 atoms): 244 s on one H100.", "DD-r²SCAN relaxation of the perfect supercell, and band edges in the primitive cell, in our DFT code (144 atoms): 24 s on one H200.", "HISS in our DFT code: both charges' relaxations, the points of both curves, and the searches for lower electronic states (146 atoms): 248 s on one H100.", "HISS relaxation of the perfect supercell, and band edges in the primitive cell, in our DFT code (144 atoms): 34 s on one H200.", "r²SCAN in our DFT code: both charges' relaxations, the points of both curves, and the searches for lower electronic states (146 atoms): 1,056 s on 32 vCPUs (AMD EPYC 9755).", "r²SCAN relaxation of the perfect supercell, and band edges in the primitive cell, in our DFT code (144 atoms): 17 s on 32 vCPUs (AMD EPYC)."]}